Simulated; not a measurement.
{"material": "Co(0001) on AlF₃(11−20) (rhombohedral trifluoride structure)", "family": "metal films on oxides and halides", "design": {"metal": "Co(0001)", "substrate": "AlF3(11-20)"}, "interface": "Co(0001) on AlF₃(11−20) (rhombohedral trifluoride structure)", "metal_structure": "hcp", "model": "A clean film on a clean face, at 0 K. It is strained to a common cell with at least six of its atoms to a layer, and never to a smaller one or a multiple of that, even where the two lattices match, so it usually meets the face at many different sites. The work of adhesion is the work to part them, or twice the metal's surface energy if that is less. The contact angle follows from it by the Young–Dupré equation.", "method": "r²SCAN+rVV10 with PAW at 450 eV, in the DFT code. The learned potential PET-MAD searched for the face's reconstruction and the film's placing, and DFT relaxed the lowest that it found, with the ceramic's lower half held and the film's outer layers rigid. There is no dipole correction. Each material's crystal and surface energy, and an insulator's band edges, were calculated once beforehand, and aren't among this design's timed runs.", "check_against_measurements": {"summary": "The work of adhesion was compared with published wetting, mostly read at second hand (Harding 1970, Ogino 1973, Li 1992, Gladkikh 2015, and others). Nearly all is of liquid drops, whose works were divided by 0.78, the median ratio of the liquids' measured tensions to the calculated surface energies. On 46 pairs, changes were 0.73 J/m² off, against 0.84 for predicting none, but changes of substrate alone were no better than predicting none, and Fe, Co and Ni on silica came out about 1 J/m² too low. So the least change is supported only for a change of metal. A single contact angle, fitted to all pairs, does better, at 0.60. Pairs that reacted in the laboratory were left out, though some are allowed here, such as Ti on MgO. The angle was not scored, and the height and the barrier are unchecked. Three pairs that were found later, on Y₂O₃ and BaTiO₃, were missed by 0.4 to 0.6 J/m², and leave those figures nearly as they are. Only 16 of the listed crystals were compared, so the rest are unchecked, as are films of Sb, Bi and compounds.", "properties": {"work of adhesion": {"bar": "missed, with an error in a change of 0.73 J/m² where at most 0.45 was allowed, and 73% of signs right where 80% were needed", "least_change_taken_as_resolved": "0.8 J/m²"}}, "failed": {"a work of adhesion's change between two substrates": "an error in a change of 0.68 J/m², against a bar of 0.45 and 0.60 for predicting no change"}}, "known_limit": "The work to part is the strained film's, while the metal's surface energy is the unstrained one. The contact angle, the cap on the work of adhesion and any interface energy therefore mix the two, and may be biased where the strain changes the film's area by over 5%, as it does in this cell. The size of that bias wasn't calculated.", "warnings": ["The pair was screened for reactions by a potential with no spin, which can miss this metal's."], "work_of_adhesion_J_per_m2": 0.29, "work_to_part_J_per_m2": 0.29, "work_to_part_before_sides_relax_J_per_m2": 0.31, "work_to_part_by_PET_MAD_J_per_m2": 0.19, "given_back_as_sides_relax_J_per_m2": {"film": 0.01, "ceramic": 0.02}, "contact_angle_degrees": 153, "metal_surface_energy_J_per_m2": 2.55, "ceramic_surface_energy_mean_of_both_faces_J_per_m2": 1.27, "first_layer_above_highest_ceramic_atom_angstrom": 2.56, "first_layer_to_nearest_ceramic_atom": {"Co–F": {"least_angstrom": 2.51, "mean_angstrom": 3.09, "film_atoms": 14, "film_atoms_near_the_least": 3, "near_means_within_angstrom": 0.35}, "Co–Al": {"least_angstrom": 3.92, "mean_angstrom": 4.24, "film_atoms": 14, "film_atoms_near_the_least": 8, "near_means_within_angstrom": 0.35}}, "in_the_top_angstrom_of_a_cell_of_the_bare_face": "3 F", "area_angstrom2": 69.3, "film_principal_strains": [0.011, -0.0698], "angle_as_laid_between_film_shortest_in_plane_bond_and_face_shortest_repeat_degrees": 25.3, "k_mesh": [3, 3, 1], "electron_barrier_with_HSE06_edges_eV": 2.0, "ceramic_HSE06_gap_on_its_mesh_eV": 10.71, "barrier_range_over_the_middle_atoms_eV": 0.2, "barrier_definition": "The bulk's HSE06 conduction edge, lined up on the electrostatic potential at the slab's middle atoms, less the slab's r²SCAN+rVV10 Fermi level. The range is the span of those atoms' line-ups. That span is between single sites of a thin, relaxed slab, and isn't the mean's error. In 173 test designs the innermost atoms alone moved the mean by at most about 0.25 eV.", "bulk_HSE06_and_r2SCAN_edges_seconds_on_16_CPUs": 45, "crystals": ["AlF₃ is indexed in R-3c, with a = 4.802 Å, c = 12.491 Å, as DFT relaxed it. It started from the Crystallography Open Database's entry 1000467, which PET-MAD relaxed first."], "structure_relaxed_by_PET_MAD": {"cell_angstrom": [[-6.65, 4.994, 0.0], [-7.217, -4.994, 0.0], [0.0, 0.0, 29.225]], "elements": ["F", "F", "F", "F", "F", "F", "Al", "Al", "Al", "Al", "F", "F", "F", "F", "F", "F", "F", "F", "F", "F", "F", "F", "Al", "Al", "Al", "Al", "F", "F", "F", "F", "F", "F", "F", "F", "F", "F", "F", "F", "Al", "Al", "Al", "Al", "F", "F", "F", "F", "F", "F", "F", "F", "F", "F", "F", "F", "Al", "Al", "Al", "Al", "F", "F", "F", "F", "F", "F", "Co", "Co", "Co", "Co", "Co", "Co", "Co", "Co", "Co", "Co", "Co", "Co", "Co", "Co", "Co", "Co", "Co", "Co", "Co", "Co", "Co", "Co", "Co", "Co", "Co", "Co", "Co", "Co", "Co", "Co", "Co", "Co", "Co", "Co", "Co", "Co", "Co", "Co", "Co", "Co", "Co", "Co", "Co", "Co", "Co", "Co", "Co", "Co", "Co", "Co", "Co", "Co", "Co", "Co", "Co", "Co"], "positions_angstrom": [[-3.936, 0.872, 5.5], [-10.87, 0.872, 5.5], [-6.182, 4.122, 5.5], [-6.466, -0.872, 5.5], [-1.734, 0.0, 6.392], [-8.668, 0.0, 6.392], [-6.637, 4.937, 6.85], [-6.921, -0.057, 6.85], [-3.481, 0.057, 6.85], [-10.415, 0.057, 6.85], [-5.201, -0.0, 7.476], [-12.135, -0.0, 7.476], [-7.426, -3.464, 7.646], [-7.142, 1.531, 7.646], [-10.193, -1.53, 7.646], [-3.259, -1.53, 7.646], [-7.367, -1.031, 8.249], [-7.084, 3.963, 8.249], [-3.035, 1.031, 8.248], [-9.968, 1.031, 8.248], [-5.059, 2.497, 8.707], [-5.343, -2.497, 8.707], [-10.549, -2.469, 9.167], [-3.616, -2.469, 9.167], [-7.069, -2.525, 9.167], [-6.786, 2.47, 9.167], [-8.809, -2.497, 9.636], [-8.526, 2.497, 9.636], [-6.526, 0.996, 10.129], [-6.81, -3.998, 10.129], [-10.808, -0.996, 10.129], [-3.874, -0.996, 10.129], [-3.718, 1.545, 10.667], [-10.651, 1.54, 10.666], [-6.406, 3.452, 10.666], [-6.689, -1.541, 10.666], [-1.733, 0.008, 11.114], [-8.668, 0.003, 11.128], [-6.645, 4.968, 11.552], [-6.924, -0.025, 11.553], [-3.474, 0.029, 11.549], [-10.412, 0.025, 11.553], [-5.198, -0.002, 12.054], [-12.139, -0.004, 12.054], [-7.531, -3.527, 12.512], [-7.229, 1.47, 12.511], [-10.099, -1.466, 12.519], [-3.145, -1.47, 12.492], [-7.29, -0.931, 13.134], [-7.015, 4.056, 13.133], [-3.11, 0.941, 13.129], [-10.051, 0.938, 13.126], [-5.058, 2.506, 13.278], [-5.346, -2.502, 13.237], [-10.548, -2.464, 13.884], [-3.62, -2.453, 13.851], [-7.068, -2.526, 13.867], [-6.788, 2.463, 13.879], [-8.808, -2.488, 14.404], [-8.531, 2.475, 14.393], [-11.041, -1.717, 15.293], [-4.108, -1.634, 15.211], [-6.296, 1.711, 15.283], [-6.563, -3.271, 15.265], [-2.422, -0.978, 17.837], [-4.886, -0.619, 17.835], [-6.481, -2.399, 17.822], [-8.086, -4.19, 17.841], [-5.768, 1.522, 17.785], [-7.365, -0.266, 17.833], [-8.925, -2.046, 17.834], [-3.296, 1.155, 17.841], [-8.225, 1.875, 17.847], [-9.79, 0.102, 17.827], [-11.372, -1.686, 17.774], [-10.666, 2.233, 17.841], [-12.261, 0.449, 17.851], [-6.645, 3.675, 17.845], [-2.151, 0.398, 19.755], [-4.63, 0.754, 19.73], [-6.198, -1.041, 19.736], [-7.78, -2.81, 19.753], [-5.46, 2.891, 19.722], [-7.052, 1.114, 19.753], [-8.652, -0.673, 19.758], [-10.249, -2.455, 19.744], [-7.933, 3.25, 19.762], [-9.526, 1.468, 19.748], [-11.116, -0.324, 19.735], [-3.742, -1.382, 19.764], [-5.322, -3.17, 19.757], [-13.564, 0.037, 19.763], [-2.417, -0.954, 21.721], [-4.873, -0.597, 21.721], [-6.46, -2.38, 21.721], [-8.047, -4.164, 21.721], [-5.742, 1.544, 21.721], [-7.329, -0.24, 21.721], [-8.916, -2.024, 21.721], [-3.286, 1.187, 21.721], [-8.198, 1.9, 21.721], [-9.785, 0.117, 21.721], [-11.372, -1.667, 21.721], [-10.654, 2.257, 21.721], [-12.241, 0.473, 21.721], [-6.611, 3.684, 21.721], [-2.178, 0.355, 23.725], [-4.634, 0.711, 23.725], [-6.221, -1.072, 23.725], [-7.808, -2.856, 23.725], [-5.502, 2.852, 23.725], [-7.09, 1.068, 23.725], [-8.677, -0.716, 23.725], [-10.264, -2.499, 23.725], [-7.958, 3.208, 23.725], [-9.546, 1.425, 23.725], [-11.133, -0.359, 23.725], [-3.765, -1.429, 23.725], [-5.352, -3.213, 23.725], [-13.589, -0.002, 23.725]]}, "structure_relaxed_by_DFT": {"cell_angstrom": [[-6.65, 4.994, 0.0], [-7.217, -4.994, 0.0], [0.0, 0.0, 29.225]], "elements": ["F", "F", "F", "F", "F", "F", "Al", "Al", "Al", "Al", "F", "F", "F", "F", "F", "F", "F", "F", "F", "F", "F", "F", "Al", "Al", "Al", "Al", "F", "F", "F", "F", "F", "F", "F", "F", "F", "F", "F", "F", "Al", "Al", "Al", "Al", "F", "F", "F", "F", "F", "F", "F", "F", "F", "F", "F", "F", "Al", "Al", "Al", "Al", "F", "F", "F", "F", "F", "F", "Co", "Co", "Co", "Co", "Co", "Co", "Co", "Co", "Co", "Co", "Co", "Co", "Co", "Co", "Co", "Co", "Co", "Co", "Co", "Co", "Co", "Co", "Co", "Co", "Co", "Co", "Co", "Co", "Co", "Co", "Co", "Co", "Co", "Co", "Co", "Co", "Co", "Co", "Co", "Co", "Co", "Co", "Co", "Co", "Co", "Co", "Co", "Co", "Co", "Co", "Co", "Co", "Co", "Co", "Co", "Co"], "positions_angstrom": [[-3.936, 0.872, 5.5], [-10.87, 0.872, 5.5], [-6.182, 4.122, 5.5], [-6.466, -0.872, 5.5], [-1.734, 0.0, 6.392], [-8.668, 0.0, 6.392], [-6.637, 4.937, 6.85], [-6.921, -0.057, 6.85], [-3.481, 0.057, 6.85], [-10.415, 0.057, 6.85], [-5.201, -0.0, 7.476], [-12.135, -0.0, 7.476], [-7.426, -3.464, 7.646], [-7.142, 1.531, 7.646], [-10.193, -1.53, 7.646], [-3.259, -1.53, 7.646], [-7.367, -1.031, 8.249], [-7.084, 3.963, 8.249], [-3.035, 1.031, 8.248], [-9.968, 1.031, 8.248], [-5.059, 2.497, 8.707], [-5.343, -2.497, 8.707], [-10.549, -2.469, 9.167], [-3.616, -2.469, 9.167], [-7.069, -2.525, 9.167], [-6.786, 2.47, 9.167], [-8.809, -2.497, 9.636], [-8.526, 2.497, 9.636], [-6.526, 0.996, 10.129], [-6.81, -3.998, 10.129], [-10.808, -0.996, 10.129], [-3.874, -0.996, 10.129], [-3.711, 1.526, 10.637], [-10.646, 1.525, 10.635], [-6.407, 3.469, 10.637], [-6.691, -1.526, 10.637], [-1.731, 0.007, 11.104], [-8.669, -0.002, 11.106], [-6.646, 4.964, 11.582], [-6.929, -0.027, 11.576], [-3.469, 0.029, 11.577], [-10.405, 0.032, 11.581], [-5.199, -0.002, 12.031], [-12.135, 0.002, 12.033], [-7.516, -3.527, 12.503], [-7.236, 1.474, 12.484], [-10.107, -1.463, 12.504], [-3.153, -1.479, 12.472], [-7.289, -0.959, 13.101], [-7.004, 4.023, 13.107], [-3.112, 0.964, 13.102], [-10.048, 0.975, 13.104], [-5.059, 2.501, 13.27], [-5.341, -2.5, 13.278], [-10.557, -2.448, 13.896], [-3.613, -2.421, 13.888], [-7.068, -2.54, 13.892], [-6.782, 2.428, 13.893], [-8.815, -2.488, 14.376], [-8.522, 2.489, 14.383], [-11.057, -1.536, 15.194], [-4.07, -1.378, 15.099], [-6.292, 1.437, 15.139], [-6.585, -3.44, 15.197], [-2.406, -0.948, 17.761], [-4.866, -0.593, 17.763], [-6.454, -2.379, 17.759], [-8.049, -4.163, 17.768], [-5.736, 1.549, 17.711], [-7.33, -0.24, 17.772], [-8.9, -2.02, 17.77], [-3.276, 1.188, 17.784], [-8.202, 1.909, 17.762], [-9.764, 0.128, 17.76], [-11.348, -1.659, 17.688], [-10.644, 2.255, 17.783], [-12.235, 0.47, 17.788], [-6.62, 3.692, 17.784], [-2.121, 0.442, 19.75], [-4.592, 0.799, 19.736], [-6.166, -0.988, 19.742], [-7.752, -2.769, 19.738], [-5.433, 2.939, 19.711], [-7.025, 1.161, 19.725], [-8.618, -0.628, 19.75], [-10.215, -2.409, 19.728], [-7.907, 3.295, 19.751], [-9.488, 1.511, 19.747], [-11.078, -0.276, 19.728], [-3.71, -1.338, 19.741], [-5.297, -3.125, 19.752], [-13.536, 0.084, 19.759], [-2.444, -0.993, 21.827], [-4.9, -0.636, 21.827], [-6.487, -2.42, 21.827], [-8.074, -4.203, 21.827], [-5.769, 1.504, 21.827], [-7.356, -0.279, 21.827], [-8.943, -2.063, 21.827], [-3.313, 1.148, 21.827], [-8.225, 1.861, 21.827], [-9.812, 0.077, 21.827], [-11.399, -1.706, 21.827], [-10.681, 2.218, 21.827], [-12.268, 0.434, 21.827], [-6.638, 3.645, 21.827], [-2.205, 0.315, 23.831], [-4.661, 0.672, 23.831], [-6.248, -1.112, 23.831], [-7.835, -2.895, 23.831], [-5.53, 2.812, 23.831], [-7.117, 1.029, 23.831], [-8.704, -0.755, 23.831], [-10.291, -2.539, 23.831], [-7.986, 3.169, 23.831], [-9.573, 1.385, 23.831], [-11.16, -0.398, 23.831], [-3.792, -1.468, 23.831], [-5.379, -3.252, 23.831], [-13.616, -0.042, 23.831]]}, "run_times": ["search of a film's placings with PET-MAD (120 atoms): 88 s on 16 vCPUs (AMD EPYC).", "r²SCAN+rVV10 relaxation of a slab (120 atoms): 487 s on 60 vCPUs (AMD EPYC).", "r²SCAN+rVV10 relaxation of a slab, 4 runs (56 to 64 atoms): 38 to 221 s each on 16 vCPUs (AMD EPYC).", "r²SCAN+rVV10 levels of a slab (120 atoms): 175 s on 60 vCPUs (Intel Xeon)."]}